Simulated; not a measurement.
{"formula": "CsBiF6", "space_group": "R-3", "property": "electronic permittivity and Born charges", "method": {"name": "HSE06 perturbation theory, with the ions held, on the structure from r²SCAN", "program": "dft", "known_error": "In our tests of HSE06 on 19 crystals without moments, the electronic permittivity was typically 2% from the measured one, and at worst 35% too low."}, "notes": ["The indices and the reflectance, at normal incidence, hold well below the gap and above the vibrations, and the polarisability is by Clausius and Mossotti's relation. A single permittivity is a mean over directions, and the single index and the reflectance follow from the mean electronic permittivity. The principal indices are listed lowest first, and the birefringence is their spread.", "Tensors have x along a and y in the plane of a and b, and a Born tensor is that of the atom at its site's listed position, with a row for each direction of the field.", "The structure's stability wasn't tested in HSE06.", "The values leave out spin–orbit coupling.", "The remaining notes are on the crystal's structure and ground state.", "The gap of a halide in r²SCAN is typically 25 to 35% too narrow, by our tests."], "values": {"electronic_permittivity": 2.16, "refractive_index": 1.47, "principal_refractive_indices": [1.466, 1.466, 1.48], "birefringence": 0.014, "reflectance_below_the_gap": 0.036, "electronic_polarisability_Å3_per_formula_unit": 10.0, "electronic_permittivity_tensor": [[2.15, 0, 0], [0, 2.15, 0], [0, 0, 2.19]], "born_charges_e": [{"site": "Cs", "mean": 1.36, "tensor": [[1.38, -0.05, 0], [0.05, 1.38, 0], [0, 0, 1.3]]}, {"site": "Bi", "mean": 3.98, "tensor": [[3.88, 0.12, 0], [-0.12, 3.88, 0], [0, 0, 4.17]]}, {"site": "F", "mean": -0.89, "tensor": [[-0.66, 0.1, 0.09], [0.12, -1.1, -0.27], [0.07, -0.26, -0.91]]}]}, "structure": {"cell": {"a": 7.975, "c": 8.173}, "sites": [["Cs", "3a", 0, 0, 0], ["Bi", "3b", 0, 0, 0.5], ["F", "18f", 0.0503, 0.2229, 0.6456]], "relaxed_in": "r²SCAN", "starting_structure": "a measured one from the Crystallography Open Database"}, "ground_state": {"method": "r²SCAN", "program": "dft", "energy_above_hull_meV_per_atom": 0, "magnetic_order": "none"}, "run_times": {"this_property": ["HSE06 single point (8 atoms, 3×3×3 k-mesh): 7 s on 16 vCPUs (AMD EPYC).", "HSE06 DFPT permittivity and Born charges with their ground state (8 atoms, 3×3×3 k-mesh, further k-points of its own for the field's response): 47 s on 16 vCPUs (AMD EPYC).", "Together these used 14 vCPU-minutes."]}}